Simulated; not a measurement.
{"formula": "Ba2NiPuO6", "space_group": "Fm-3m", "property": "Bader charges", "method": {"name": "r²SCAN+U (U = 2.4 eV on Ni and 1 eV on Pu), with Bader's analysis of the density", "program": "our DFT code", "known_error": "In our tests on over 100 crystals, our DFT code's and VASP's mean charges of an element differed by 0.01 e in the median, and by about 0.3 e at most, in perchlorates, where our DFT code's match a calculation with all the electrons."}, "notes": ["A Bader charge is not an oxidation state: in a salt it's usually smaller, and in an alloy it also counts how the atoms share the space.", "Our own script averages the atoms' charges, and gives any maximum of the density on a bond between two like atoms of a non-metal or metalloid to those atoms.", "The values leave out spin–orbit coupling.", "The remaining notes are on the crystal's structure and ground state.", "In our tests on oxides, the gap in r²SCAN with a U missed measured ones by 0.5 eV on average, and was about as often too wide as too narrow.", "r²SCAN+U can choose the wrong magnetic order, or give one to a crystal that really has none."], "caution": "The crystal's structure or ground state is in some doubt; see the notes after the results.", "structure": {"cell": {"a": 8.292}, "sites": [["Ba", "8c", 0.25, 0.25, 0.25], ["Ni", "4a", 0, 0, 0], ["Pu", "4b", 0.5, 0.5, 0.5], ["O", "24e", 0.2502, 0, 0]], "relaxed_in": "r²SCAN+U (U = 2.4 eV on Ni and 1 eV on Pu)", "starting_structure": "a calculated one from the Alexandria database"}, "values": {"mean_charges_e": {"Ba": 1.6, "Ni": 1.37, "Pu": 2.56, "O": -1.19}, "mean_basin_volumes_Å3": {"Ba": 22.0, "Ni": 8.7, "Pu": 13.3, "O": 12.8}}, "ground_state": {"method": "r²SCAN+U", "program": "our DFT code", "energy_above_hull_meV_per_atom": 0, "magnetic_order": "ferromagnetic"}, "notes_on_the_results": {"notes": ["The remaining notes are on the crystal's structure and ground state.", "The ground state's moments on plutonium are the spins alone, without the orbital moments that spin–orbit coupling brings. The real moments on plutonium, and their order, may be quite different, or they may vanish.", "An order of the f orbitals strains the crystal by up to 0.5%, which is averaged out in the structure that is given."]}, "run_times": {"this_property": ["Our DFT code, r²SCAN+U single point with Bader charges (10 atoms, 8×8×8 k-mesh, spin-polarised): 79 s on 4 vCPUs (Intel Xeon)."]}}